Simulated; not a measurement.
{"material": "amorphous Nb₀.₉Zr₀.₁O₂.₄₅ on GaSb", "family": "amorphous insulators on silicon, germanium and other cubic channels", "design": {"channel": "GaSb", "host": "Nb", "guest": "Zr", "share": 0.1, "nitrogen": 0}, "what": "one periodic stack of amorphous Nb₀.₉Zr₀.₁O₂.₄₅ and GaSb(001), with two interfaces", "formula": "Ga48Nb38Zr4O115Sb40", "method": "A stack is periodic, with two abrupt interfaces on GaSb(001), and has no native oxide, interlayer, hydrogen or fixed charge. Both of the channel's faces end in Ga. The insulator has just enough extra anions to take the electrons of the faces' cut bonds. The insulator was melted and quenched between the faces by the learned potential PET-MAD, with every mass set to 25 u, under restraints that keep the channel whole, its back bonds free of anions, the anions apart and the film unpolarised. Then r²SCAN relaxed it for up to about eight steps at one k-point, with the channel's inner planes held, and lined up the two sides by the potentials at their atoms. The insulator's edges are medians over 6 cells of the glass alone, which PET-MAD quenched and r²SCAN relaxed. They are from PBE0 with 1/ε∞ of exact exchange, in one snapshot of PET-MAD's zero-point and 300 K vibrations. The channel's edges are HSE06's at r²SCAN's lattice, with the valence edge raised as spin–orbit coupling raises r²SCAN's. The code is our DFT code, but for the channel's lattice and spin–orbit shift and the glass's ε∞, which are VASP's.", "check_against_measurements": {"summary": "This method failed its check, against internal photoemission from one group on 12 channels and photoemission from seven groups on silicon. Between channels, a change in the insulator's conduction edge over the channel's valence edge was 0.68 eV off (root mean square), where 0.5 was allowed and predicting no change gives 0.70. A change of insulator was 0.69 eV off for electrons, against 0.64, and 0.87 for holes, against 0.92. Without silica, both were about twice as far off as predicting no change. Against internal photoemission, the conduction edges of insulators other than silica lay 0.5 eV too low on silicon, on average, and 0.5 eV too high on germanium. Barriers for holes were 0.7 eV too high on average, and Al₂O₃'s and HfO₂'s on silicon 0.9 to 2.3 eV too high. Nine of the alloy channels weren't compared, SiGe among them. The channel's gap, which the barrier for electrons subtracts, is unchecked, as are the density, the permittivity and the bonds.", "properties": {}}, "caveats": ["The potential feels no long-range field, and it sets where the ions near the interface end up, and so the interface's dipole. Melting eight pairs again in r²SCAN moved their mean barriers by up to 0.7 eV, and the standard errors leave that out.", "A stack has a gap if r²SCAN gives it over 0.3 eV at its one k-point. The others are averaged in, and the mean is unsound if they are the majority.", "By our own rule, a cell is partly crystallised if its cations' strongest Bragg peak is over half a perfect crystal's. Glassy ones have 0.15 to 0.4 of it, and some lie between.", "The hybrid's gaps of these glasses can miss those of real films by about 2 eV either way. Silica's is 9.9 eV against a measured 8.9 (Afanas'ev and Stesmans, 2000)."], "this_stack": {"electron_barrier_ev": 1.332, "hole_barrier_ev": 3.53, "r2scan_gap_at_one_k_point_ev": 1.151}, "mean_of_all_stacks": {"electron_barrier_ev": 0.747, "hole_barrier_ev": 4.116, "percent_with_a_gap": 80.0}, "partly_crystallised": false, "strongest_bragg_peak_of_the_cations": 0.227, "mean_atom_of_the_channel_faces": {"bonds_to_insulator_anions": 2.0, "bonds_to_insulator_cations": 0.062, "bonds_along_the_face": 0.0, "share_with_under_four_bonds": 0.062}, "largest_force_left_ev_angstrom": 0.285, "quench_ps": 14.1, "structure_from_learned_potential": {"lattice_angstrom": [[12.272, 0.0, 0.0], [0.0, 12.272, 0.0], [0.0, 0.0, 37.791]], "sites_fractional": [["Ga", 0.0403, 0.0177, 0.4047], ["Ga", 0.2185, 0.2232, 0.4088], ["Ga", 0.0393, 0.5663, 0.398], ["Ga", 0.2419, 0.7516, 0.402], ["Ga", 0.5131, 0.0286, 0.3991], ["Ga", 0.7242, 0.2277, 0.3971], ["Ga", 0.522, 0.5218, 0.4123], ["Ga", 0.705, 0.7327, 0.4173], ["Sb", 0.1254, 0.3832, 0.3692], ["Sb", 0.368, 0.1386, 0.3637], ["Sb", 0.1341, 0.8838, 0.3597], ["Sb", 0.381, 0.6236, 0.3684], ["Sb", 0.6222, 0.3867, 0.3655], ["Sb", 0.882, 0.1184, 0.3665], ["Sb", 0.6267, 0.8743, 0.3675], ["Sb", 0.862, 0.6448, 0.37], ["Ga", 0.999, 0.2546, 0.3266], ["Ga", 0.2586, 0.0079, 0.3222], ["Ga", 0.9987, 0.753, 0.3253], ["Ga", 0.2535, 0.5017, 0.3262], ["Ga", 0.5021, 0.2571, 0.3248], ["Ga", 0.7529, 0.9979, 0.3257], ["Ga", 0.5002, 0.7514, 0.3262], ["Ga", 0.7551, 0.505, 0.3261], ["Sb", 0.125, 0.125, 0.2841], ["Sb", 0.375, 0.375, 0.2841], ["Sb", 0.125, 0.625, 0.2841], ["Sb", 0.375, 0.875, 0.2841], ["Sb", 0.625, 0.125, 0.2841], ["Sb", 0.875, 0.375, 0.2841], ["Sb", 0.625, 0.625, 0.2841], ["Sb", 0.875, 0.875, 0.2841], ["Ga", 0.0, 0.0, 0.2436], ["Ga", 0.25, 0.25, 0.2436], ["Ga", 0.0, 0.5, 0.2436], ["Ga", 0.25, 0.75, 0.2436], ["Ga", 0.5, 0.0, 0.2436], ["Ga", 0.75, 0.25, 0.2436], ["Ga", 0.5, 0.5, 0.2436], ["Ga", 0.75, 0.75, 0.2436], ["Sb", 0.125, 0.375, 0.203], ["Sb", 0.375, 0.125, 0.203], ["Sb", 0.125, 0.875, 0.203], ["Sb", 0.375, 0.625, 0.203], ["Sb", 0.625, 0.375, 0.203], ["Sb", 0.875, 0.125, 0.203], ["Sb", 0.625, 0.875, 0.203], ["Sb", 0.875, 0.625, 0.203], ["Ga", 0.0, 0.25, 0.1624], ["Ga", 0.25, 0.0, 0.1624], ["Ga", 0.0, 0.75, 0.1624], ["Ga", 0.25, 0.5, 0.1624], ["Ga", 0.5, 0.25, 0.1624], ["Ga", 0.75, 0.0, 0.1624], ["Ga", 0.5, 0.75, 0.1624], ["Ga", 0.75, 0.5, 0.1624], ["Sb", 0.125, 0.125, 0.1218], ["Sb", 0.375, 0.375, 0.1218], ["Sb", 0.125, 0.625, 0.1218], ["Sb", 0.375, 0.875, 0.1218], ["Sb", 0.625, 0.125, 0.1218], ["Sb", 0.875, 0.375, 0.1218], ["Sb", 0.625, 0.625, 0.1218], ["Sb", 0.875, 0.875, 0.1218], ["Ga", 0.9913, 0.0013, 0.0794], ["Ga", 0.2457, 0.2546, 0.0817], ["Ga", 0.9918, 0.508, 0.0801], ["Ga", 0.2519, 0.7446, 0.0811], ["Ga", 0.5001, 0.0007, 0.0832], ["Ga", 0.7504, 0.2469, 0.0805], ["Ga", 0.5011, 0.5011, 0.0799], ["Ga", 0.7548, 0.741, 0.0787], ["Sb", 0.1216, 0.3805, 0.0407], ["Sb", 0.3748, 0.1278, 0.0456], ["Sb", 0.104, 0.8492, 0.0429], ["Sb", 0.3807, 0.6306, 0.0382], ["Sb", 0.6237, 0.3697, 0.0409], ["Sb", 0.8642, 0.1206, 0.0356], ["Sb", 0.6237, 0.8813, 0.042], ["Sb", 0.8841, 0.631, 0.0348], ["Ga", 0.9686, 0.2797, 0.0024], ["Ga", 0.242, 0.9875, 0.0174], ["Ga", 0.0856, 0.7388, 0.9808], ["Ga", 0.2406, 0.5142, 0.0003], ["Ga", 0.5132, 0.2264, 0.0023], ["Ga", 0.7012, 0.0257, 0.9954], ["Ga", 0.464, 0.8053, 0.0024], ["Ga", 0.7691, 0.4771, 0.0017], ["Nb", 0.6503, 0.1749, 0.4678], ["O", 0.9689, 0.1364, 0.8369], ["Nb", 0.4872, 0.5789, 0.8645], ["Nb", 0.3627, 0.1146, 0.9067], ["O", 0.1536, 0.0752, 0.9875], ["Nb", 0.9688, 0.6072, 0.9155], ["O", 0.7358, 0.5596, 0.685], ["O", 0.2845, 0.5365, 0.5878], ["O", 0.4523, 0.4476, 0.4472], ["Nb", 0.2571, 0.9196, 0.8515], ["O", 0.1522, 0.8432, 0.9515], ["Nb", 0.5694, 0.3552, 0.6093], ["Nb", 0.9034, 0.1078, 0.8838], ["O", 0.0078, 0.0646, 0.9192], ["Nb", 0.1055, 0.1669, 0.8172], ["O", 0.6942, 0.1169, 0.717], ["O", 0.7669, 0.0806, 0.5981], ["O", 0.153, 0.7445, 0.5756], ["O", 0.1247, 0.8268, 0.8562], ["O", 0.6265, 0.2463, 0.5835], ["O", 0.9136, 0.9456, 0.8739], ["O", 0.9284, 0.6931, 0.8756], ["O", 0.6263, 0.2441, 0.852], ["O", 0.3551, 0.051, 0.864], ["Zr", 0.3402, 0.1121, 0.5467], ["Nb", 0.6546, 0.8863, 0.4903], ["O", 0.7563, 0.2548, 0.4458], ["O", 0.1032, 0.8617, 0.5056], ["Nb", 0.6648, 0.4678, 0.9183], ["O", 0.5673, 0.8784, 0.8848], ["O", 0.3519, 0.6278, 0.883], ["O", 0.1143, 0.3566, 0.6356], ["O", 0.0501, 0.1478, 0.707], ["O", 0.2557, 0.7107, 0.6482], ["O", 0.7582, 0.1024, 0.8616], ["O", 0.568, 0.0222, 0.827], ["O", 0.1432, 0.0648, 0.6426], ["O", 0.5102, 0.8387, 0.4894], ["O", 0.489, 0.0744, 0.561], ["Nb", 0.6732, 0.1278, 0.8167], ["O", 0.2445, 0.9744, 0.5631], ["Nb", 0.2061, 0.8481, 0.542], ["O", 0.0217, 0.251, 0.9565], ["O", 0.5536, 0.1845, 0.7826], ["O", 0.6762, 0.5151, 0.9641], ["O", 0.6024, 0.1274, 0.9829], ["O", 0.1546, 0.6067, 0.974], ["Zr", 0.2501, 0.9421, 0.7566], ["O", 0.9292, 0.829, 0.8074], ["Nb", 0.3694, 0.8942, 0.4736], ["Nb", 0.1281, 0.1265, 0.943], ["Nb", 0.6653, 0.2064, 0.8976], ["O", 0.6573, 0.0139, 0.4656], ["Nb", 0.1719, 0.727, 0.6957], ["O", 0.9664, 0.7045, 0.474], ["O", 0.1825, 0.2576, 0.8472], ["O", 0.1613, 0.0315, 0.837], ["O", 0.0979, 0.844, 0.671], ["O", 0.7364, 0.7941, 0.4616], ["O", 0.9323, 0.454, 0.6773], ["O", 0.3713, 0.4487, 0.5148], ["O", 0.3061, 0.4703, 0.957], ["O", 0.1756, 0.1026, 0.7731], ["O", 0.4221, 0.2838, 0.9679], ["O", 0.0, 0.1887, 0.6075], ["Nb", 0.4069, 0.1905, 0.766], ["Nb", 0.0662, 0.7923, 0.4604], ["Nb", 0.391, 0.4513, 0.5638], ["O", 0.7652, 0.0135, 0.7942], ["Nb", 0.0714, 0.9946, 0.6815], ["O", 0.7142, 0.3541, 0.7142], ["O", 0.6092, 0.1364, 0.4144], ["O", 0.222, 0.4701, 0.822], ["O", 0.0799, 0.5708, 0.6285], ["O", 0.6412, 0.5642, 0.88], ["Nb", 0.7732, 0.4293, 0.6751], ["O", 0.6165, 0.6222, 0.4277], ["O", 0.2, 0.9966, 0.7114], ["O", 0.4065, 0.2604, 0.8899], ["O", 0.3189, 0.7077, 0.944], ["Nb", 0.155, 0.205, 0.6216], ["O", 0.7995, 0.155, 0.9211], ["Nb", 0.9835, 0.8314, 0.7541], ["O", 0.2749, 0.2367, 0.6534], ["O", 0.3489, 0.2753, 0.802], ["O", 0.126, 0.624, 0.9025], ["O", 0.6964, 0.9516, 0.9518], ["O", 0.8649, 0.3723, 0.9786], ["O", 0.0007, 0.9059, 0.4364], ["Nb", 0.2977, 0.8614, 0.9408], ["Zr", 0.5364, 0.8589, 0.8292], ["O", 0.2521, 0.8188, 0.4476], ["O", 0.529, 0.4877, 0.5802], ["O", 0.6905, 0.1657, 0.5155], ["O", 0.8269, 0.7989, 0.7521], ["O", 0.3504, 0.2327, 0.5131], ["O", 0.281, 0.2966, 0.4463], ["Nb", 0.081, 0.4503, 0.6731], ["O", 0.5815, 0.3245, 0.9233], ["O", 0.4975, 0.3088, 0.6501], ["Nb", 0.2978, 0.3741, 0.8427], ["Nb", 0.9174, 0.3548, 0.9262], ["O", 0.2272, 0.1887, 0.5799], ["O", 0.764, 0.3491, 0.9037], ["O", 0.1265, 0.1199, 0.424], ["Nb", 0.8721, 0.1395, 0.63], ["O", 0.8401, 0.5197, 0.9196], ["Nb", 0.1934, 0.6414, 0.6106], ["O", 0.6889, 0.4187, 0.6306], ["O", 0.2662, 0.788, 0.7267], ["O", 0.2249, 0.0176, 0.9186], ["Nb", 0.2589, 0.5823, 0.9206], ["Nb", 0.5639, 0.9407, 0.9281], ["O", 0.0286, 0.4545, 0.9226], ["Nb", 0.7359, 0.8672, 0.7864], ["O", 0.2972, 0.222, 0.7261], ["O", 0.9794, 0.9449, 0.7241], ["O", 0.3268, 0.0092, 0.4998], ["O", 0.1177, 0.6753, 0.4215], ["O", 0.3201, 0.7926, 0.5175], ["O", 0.3337, 0.8876, 0.993], ["O", 0.3444, 0.879, 0.8146], ["O", 0.5885, 0.8607, 0.7769], ["O", 0.4065, 0.3195, 0.5829], ["O", 0.4456, 0.4553, 0.8411], ["Nb", 0.9742, 0.8258, 0.8535], ["Nb", 0.4037, 0.2168, 0.6802], ["O", 0.2882, 0.4308, 0.8941], ["O", 0.2466, 0.2143, 0.9279], ["Zr", 0.6509, 0.0909, 0.5609], ["O", 0.3253, 0.8491, 0.8907], ["O", 0.1172, 0.8758, 0.7773], ["O", 0.4343, 0.9629, 0.4355], ["O", 0.8228, 0.2543, 0.6538], ["O", 0.3824, 0.0443, 0.766], ["O", 0.493, 0.4976, 0.9176], ["O", 0.496, 0.2521, 0.7248], ["O", 0.7023, 0.8159, 0.8309], ["O", 0.7461, 0.223, 0.7827], ["O", 0.5024, 0.6935, 0.8342], ["Nb", 0.3901, 0.3381, 0.4765], ["Nb", 0.1367, 0.222, 0.7365], ["O", 0.5002, 0.8241, 0.9549], ["O", 0.1643, 0.5706, 0.6928], ["O", 0.1214, 0.3601, 0.7107], ["O", 0.6892, 0.9369, 0.5351], ["O", 0.0666, 0.2686, 0.7787], ["O", 0.9307, 0.0298, 0.6588], ["O", 0.0456, 0.7196, 0.7277], ["O", 0.44, 0.0857, 0.6717], ["Nb", 0.6597, 0.2306, 0.7402], ["O", 0.5517, 0.1021, 0.9084], ["Nb", 0.409, 0.3671, 0.9272], ["O", 0.4111, 0.9996, 0.9388], ["O", 0.9636, 0.6996, 0.9531], ["O", 0.5219, 0.2531, 0.4713], ["O", 0.9581, 0.2615, 0.8902]]}, "structure_after_r2scan": {"lattice_angstrom": [[12.272, 0.0, 0.0], [0.0, 12.272, 0.0], [0.0, 0.0, 37.791]], "sites_fractional": [["Ga", 0.0407, 0.0157, 0.4039], ["Ga", 0.2164, 0.2236, 0.409], ["Ga", 0.0369, 0.5598, 0.3972], ["Ga", 0.2418, 0.749, 0.4009], ["Ga", 0.5138, 0.0204, 0.3973], ["Ga", 0.7268, 0.2241, 0.395], ["Ga", 0.5251, 0.5204, 0.4103], ["Ga", 0.7102, 0.7285, 0.4156], ["Sb", 0.126, 0.3816, 0.3686], ["Sb", 0.3683, 0.1383, 0.365], ["Sb", 0.1361, 0.8834, 0.3591], ["Sb", 0.382, 0.6236, 0.368], ["Sb", 0.6238, 0.3837, 0.3648], ["Sb", 0.8837, 0.1159, 0.3655], ["Sb", 0.6299, 0.8707, 0.3666], ["Sb", 0.8634, 0.6423, 0.3692], ["Ga", 0.9995, 0.2539, 0.3259], ["Ga", 0.2606, 0.0096, 0.3221], ["Ga", 0.999, 0.7532, 0.325], ["Ga", 0.2538, 0.5019, 0.3259], ["Ga", 0.5004, 0.2558, 0.3247], ["Ga", 0.7524, 0.9969, 0.325], ["Ga", 0.5006, 0.7515, 0.3255], ["Ga", 0.755, 0.5042, 0.3254], ["Sb", 0.125, 0.125, 0.2841], ["Sb", 0.375, 0.375, 0.2841], ["Sb", 0.125, 0.625, 0.2841], ["Sb", 0.375, 0.875, 0.2841], ["Sb", 0.625, 0.125, 0.2841], ["Sb", 0.875, 0.375, 0.2841], ["Sb", 0.625, 0.625, 0.2841], ["Sb", 0.875, 0.875, 0.2841], ["Ga", 0.0, 0.0, 0.2436], ["Ga", 0.25, 0.25, 0.2436], ["Ga", 0.0, 0.5, 0.2436], ["Ga", 0.25, 0.75, 0.2436], ["Ga", 0.5, 0.0, 0.2436], ["Ga", 0.75, 0.25, 0.2436], ["Ga", 0.5, 0.5, 0.2436], ["Ga", 0.75, 0.75, 0.2436], ["Sb", 0.125, 0.375, 0.203], ["Sb", 0.375, 0.125, 0.203], ["Sb", 0.125, 0.875, 0.203], ["Sb", 0.375, 0.625, 0.203], ["Sb", 0.625, 0.375, 0.203], ["Sb", 0.875, 0.125, 0.203], ["Sb", 0.625, 0.875, 0.203], ["Sb", 0.875, 0.625, 0.203], ["Ga", 0.0, 0.25, 0.1624], ["Ga", 0.25, 0.0, 0.1624], ["Ga", 0.0, 0.75, 0.1624], ["Ga", 0.25, 0.5, 0.1624], ["Ga", 0.5, 0.25, 0.1624], ["Ga", 0.75, 0.0, 0.1624], ["Ga", 0.5, 0.75, 0.1624], ["Ga", 0.75, 0.5, 0.1624], ["Sb", 0.125, 0.125, 0.1218], ["Sb", 0.375, 0.375, 0.1218], ["Sb", 0.125, 0.625, 0.1218], ["Sb", 0.375, 0.875, 0.1218], ["Sb", 0.625, 0.125, 0.1218], ["Sb", 0.875, 0.375, 0.1218], ["Sb", 0.625, 0.625, 0.1218], ["Sb", 0.875, 0.875, 0.1218], ["Ga", 0.995, 0.998, 0.0797], ["Ga", 0.2465, 0.2545, 0.0817], ["Ga", 0.995, 0.5062, 0.0799], ["Ga", 0.2542, 0.7422, 0.0811], ["Ga", 0.5008, 0.0003, 0.0842], ["Ga", 0.7513, 0.2473, 0.0812], ["Ga", 0.5058, 0.4957, 0.0794], ["Ga", 0.7582, 0.7378, 0.0798], ["Sb", 0.1277, 0.3825, 0.0392], ["Sb", 0.3757, 0.1261, 0.0456], ["Sb", 0.1103, 0.849, 0.0414], ["Sb", 0.3862, 0.6291, 0.0381], ["Sb", 0.6253, 0.3604, 0.0382], ["Sb", 0.8725, 0.125, 0.0372], ["Sb", 0.6266, 0.8773, 0.0454], ["Sb", 0.8876, 0.6304, 0.0344], ["Ga", 0.9796, 0.2774, 0.0017], ["Ga", 0.2505, 0.9847, 0.0158], ["Ga", 0.0992, 0.7427, 0.9792], ["Ga", 0.2496, 0.515, 0.9991], ["Ga", 0.5142, 0.2104, 0.0002], ["Ga", 0.7136, 0.0229, 0.0024], ["Ga", 0.469, 0.8045, 0.0043], ["Ga", 0.7762, 0.4715, 0.0027], ["Nb", 0.6467, 0.1695, 0.4643], ["O", 0.9807, 0.1451, 0.8346], ["Nb", 0.5007, 0.5836, 0.8667], ["Nb", 0.3787, 0.1111, 0.9043], ["O", 0.1691, 0.072, 0.9834], ["Nb", 0.9803, 0.6117, 0.9145], ["O", 0.7589, 0.55, 0.6804], ["O", 0.315, 0.5606, 0.5859], ["O", 0.4519, 0.4471, 0.4449], ["Nb", 0.2464, 0.9278, 0.8523], ["O", 0.1621, 0.8477, 0.9495], ["Nb", 0.5843, 0.3545, 0.6068], ["Nb", 0.916, 0.1175, 0.8813], ["O", 0.0282, 0.0708, 0.9131], ["Nb", 0.1163, 0.1755, 0.8132], ["O", 0.6997, 0.1121, 0.7175], ["O", 0.7826, 0.0846, 0.5912], ["O", 0.1606, 0.7548, 0.5797], ["O", 0.1034, 0.8502, 0.8555], ["O", 0.6284, 0.2421, 0.5803], ["O", 0.9058, 0.9551, 0.874], ["O", 0.9344, 0.6965, 0.8752], ["O", 0.6223, 0.2452, 0.8506], ["O", 0.3729, 0.0462, 0.8622], ["Zr", 0.344, 0.1076, 0.5424], ["Nb", 0.6486, 0.8789, 0.4883], ["O", 0.7572, 0.2472, 0.444], ["O", 0.0873, 0.8361, 0.5045], ["Nb", 0.6752, 0.4704, 0.9189], ["O", 0.6097, 0.8878, 0.8948], ["O", 0.3633, 0.6295, 0.8833], ["O", 0.1402, 0.3561, 0.6355], ["O", 0.0632, 0.1615, 0.6889], ["O", 0.2756, 0.709, 0.6507], ["O", 0.7732, 0.1275, 0.8573], ["O", 0.5882, 0.0143, 0.8296], ["O", 0.1646, 0.0536, 0.6356], ["O", 0.5062, 0.8243, 0.4874], ["O", 0.4911, 0.0686, 0.5583], ["Nb", 0.6738, 0.1343, 0.8153], ["O", 0.2246, 0.9846, 0.5541], ["Nb", 0.1928, 0.8474, 0.5402], ["O", 0.033, 0.2496, 0.9558], ["O", 0.5574, 0.1769, 0.7815], ["O", 0.6864, 0.5151, 0.9647], ["O", 0.5927, 0.0945, 0.9834], ["O", 0.1699, 0.6108, 0.9712], ["Zr", 0.267, 0.9509, 0.7574], ["O", 0.9385, 0.8371, 0.802], ["Nb", 0.3689, 0.8865, 0.471], ["Nb", 0.1415, 0.1318, 0.9405], ["Nb", 0.6756, 0.21, 0.8956], ["O", 0.638, 0.0072, 0.4641], ["Nb", 0.1898, 0.732, 0.6966], ["O", 0.9532, 0.6927, 0.4644], ["O", 0.1795, 0.2871, 0.8371], ["O", 0.1734, 0.0581, 0.8403], ["O", 0.1256, 0.8503, 0.6715], ["O", 0.7364, 0.7945, 0.4595], ["O", 0.9533, 0.4392, 0.6763], ["O", 0.3838, 0.4486, 0.5139], ["O", 0.3158, 0.4698, 0.9555], ["O", 0.2331, 0.1255, 0.7757], ["O", 0.4323, 0.2741, 0.9641], ["O", 0.0179, 0.19, 0.6045], ["Nb", 0.4059, 0.1859, 0.765], ["Nb", 0.0578, 0.7826, 0.4568], ["Nb", 0.4115, 0.4634, 0.5622], ["O", 0.7737, 0.0196, 0.7918], ["Nb", 0.0815, 0.003, 0.6746], ["O", 0.7258, 0.3473, 0.7109], ["O", 0.6123, 0.1297, 0.4116], ["O", 0.2528, 0.4892, 0.8169], ["O", 0.1069, 0.5666, 0.6287], ["O", 0.6554, 0.5712, 0.8819], ["Nb", 0.7931, 0.4179, 0.6723], ["O", 0.6206, 0.6189, 0.4262], ["O", 0.1962, 0.0345, 0.7142], ["O", 0.4183, 0.2611, 0.8871], ["O", 0.3345, 0.7128, 0.9426], ["Nb", 0.173, 0.2034, 0.62], ["O", 0.8077, 0.1519, 0.9187], ["Nb", 0.9948, 0.8525, 0.7491], ["O", 0.292, 0.2209, 0.6526], ["O", 0.3716, 0.2846, 0.802], ["O", 0.1372, 0.6266, 0.901], ["O", 0.725, 0.9541, 0.9587], ["O", 0.8745, 0.3698, 0.9783], ["O", 0.9986, 0.9024, 0.4345], ["Nb", 0.307, 0.864, 0.9383], ["Zr", 0.603, 0.854, 0.8422], ["O", 0.2469, 0.8125, 0.447], ["O", 0.5552, 0.4866, 0.5761], ["O", 0.6877, 0.1593, 0.5121], ["O", 0.8382, 0.8231, 0.7453], ["O", 0.3605, 0.2346, 0.5125], ["O", 0.2771, 0.2977, 0.447], ["Nb", 0.1025, 0.4452, 0.6738], ["O", 0.5915, 0.3275, 0.9224], ["O", 0.5155, 0.3093, 0.6489], ["Nb", 0.3149, 0.3862, 0.8387], ["Nb", 0.9274, 0.3617, 0.9265], ["O", 0.2449, 0.1936, 0.5784], ["O", 0.7735, 0.351, 0.9038], ["O", 0.1246, 0.1194, 0.4235], ["Nb", 0.8874, 0.1365, 0.6237], ["O", 0.8529, 0.5201, 0.9197], ["Nb", 0.2137, 0.6479, 0.6114], ["O", 0.7101, 0.4075, 0.6276], ["O", 0.2794, 0.8048, 0.7273], ["O", 0.2384, 0.0189, 0.9144], ["Nb", 0.2688, 0.5835, 0.9203], ["Nb", 0.5884, 0.9535, 0.9378], ["O", 0.0409, 0.4596, 0.9231], ["Nb", 0.769, 0.872, 0.7868], ["O", 0.3148, 0.2241, 0.7227], ["O", 0.986, 0.9577, 0.7157], ["O", 0.3399, 0.01, 0.495], ["O", 0.1183, 0.669, 0.4188], ["O", 0.3111, 0.7981, 0.5172], ["O", 0.3422, 0.8852, 0.9914], ["O", 0.3011, 0.8908, 0.8098], ["O", 0.6254, 0.8383, 0.7869], ["O", 0.4141, 0.3374, 0.5852], ["O", 0.4647, 0.4654, 0.8401], ["Nb", 0.9527, 0.8333, 0.8517], ["Nb", 0.4247, 0.2154, 0.6785], ["O", 0.3006, 0.434, 0.8915], ["O", 0.2608, 0.2152, 0.9248], ["Zr", 0.654, 0.0849, 0.5573], ["O", 0.3251, 0.8476, 0.8873], ["O", 0.1115, 0.922, 0.7729], ["O", 0.4321, 0.9443, 0.4311], ["O", 0.8358, 0.2425, 0.6509], ["O", 0.4085, 0.0353, 0.7591], ["O", 0.503, 0.499, 0.9168], ["O", 0.5045, 0.2507, 0.7252], ["O", 0.7646, 0.8262, 0.8378], ["O", 0.7498, 0.2274, 0.7816], ["O", 0.5235, 0.7099, 0.8413], ["Nb", 0.392, 0.3393, 0.4747], ["Nb", 0.1541, 0.1961, 0.7272], ["O", 0.5286, 0.8308, 0.9602], ["O", 0.1719, 0.5741, 0.6949], ["O", 0.1459, 0.3482, 0.7091], ["O", 0.6868, 0.9323, 0.5325], ["O", 0.0611, 0.2217, 0.766], ["O", 0.9472, 0.0167, 0.6488], ["O", 0.0614, 0.7341, 0.7275], ["O", 0.4658, 0.0849, 0.6715], ["Nb", 0.6659, 0.2295, 0.7388], ["O", 0.5665, 0.1079, 0.9095], ["Nb", 0.4191, 0.3634, 0.9248], ["O", 0.4228, 0.9965, 0.9374], ["O", 0.9764, 0.7034, 0.9519], ["O", 0.5203, 0.2511, 0.4666], ["O", 0.9671, 0.2704, 0.8899]]}, "definitions": "The barrier for holes is the channel's valence edge less the insulator's, and that for electrons is the insulator's conduction edge less the channel's. By our own rule, the glass's valence edge passes over one filled level for every 20 anions, which in oxides usually puts it 0.2 to 0.7 eV under the highest, and with nitrogen can put it further. Its conduction edge passes over up to as many empty levels that are spread over fewer than ten atoms.", "run_times": ["r²SCAN and HSE06 on the channel's crystal in our DFT code (8 atoms): 64 s on 16 vCPUs (AMD EPYC).", "melt, quench and vibrations of the glass with PET-MAD, 6 runs (100 atoms): 1,898 to 2,114 s each on 4 vCPUs (AMD EPYC).", "r²SCAN relaxation of the glass in our DFT code, 6 runs (100 atoms): 199 to 458 s each on 16 vCPUs (AMD EPYC).", "levels of the glass in our DFT code, once with HSE06 and twice with dielectric-dependent PBE0, 6 runs (100 atoms): 321 to 491 s each on 16 vCPUs (AMD EPYC, Intel Xeon).", "melt and quench of the insulator on the channel with PET-MAD, 10 runs (245 atoms): 671 to 1,405 s each on 16 vCPUs (AMD EPYC, Intel Xeon).", "r²SCAN relaxation of the stack in our DFT code, 10 runs (245 atoms): 485 to 828 s each on 16 vCPUs (AMD EPYC, Intel Xeon)."]}